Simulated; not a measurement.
{"film": "amorphous Ga–Zn oxide (Ga:Zn = 1:5)", "defect": "one added H", "method": "Plane-wave PAW DFT in VASP 6.6.1, with the potentials In_d, Ga_d_GW, Zn, O and H, at 450 eV, in a periodic amorphous cell of about 72 metal atoms, made self-consistent at the one k-point (¼, ¼, ¼). Each run begins with a rough one in PBEsol, which in a charged cell gives a BRMIX warning, as it starts from neutral atoms. Every run is a single point at a structure that r²SCAN relaxed in our DFT code, in a cell that a learned potential had quenched. A defect's structure is a minimum from a search about one site. It needn't be the lowest there, nor its charge the stable one. The cell has one defect for about 100 O, and a uniform background cancels any charge. Its O are matched to the perfect film's by the least movement, which also names any vacant site, and a distance from the defect is from the nearest of that site and its H. r²SCAN and LAK are meta-GGAs, and HSE06 is a screened hybrid. A shift is a core electron's binding energy, as XPS sees it, less its element's mean in the perfect cell. An initial-state shift has no hole, and is that of the depth of r²SCAN's 1s level, for the metals too. A shift with the hole comes from the cost in total energy of taking an electron from one atom's O 1s, In 3d, Ga 2p or Zn 2p shell and out of the cell, while the valence electrons relax, without spin, and the atoms and the other core electrons are held. That cost less the 1s level's depth is set against its mean over eight O, or two atoms of that metal, drawn at random from the perfect cell, and the difference is added to the initial-state shift. A defect's cell is aligned with the perfect one on the levels of the half of the atoms that lie furthest from the defect. The atoms described are any hydroxyl's O, the nearest metal to any H on metal and, where electrons are trapped, the nearby metal or pair of metals whose spheres gain most s electrons in r²SCAN. Beside an H, those must also match the metals that hold the electrons in our DFT code. If that leaves no O or no metal, the most changed one is added, which is that within 4 Å whose 1s level the defect moves most, up or down. In, Ga and Zn count as bonded to O within 2.65, 2.35 and 2.5 Å, and to H within 2.45, 2.2 and 2.25, and H to O within 1.3.", "film's_making": "The film is modelled by 7 cubic, periodic and stoichiometric cells of 150 atoms, with no surface and no hydrogen of their own. A learned potential cooled each from a melt, at 30 K/ps from 1,900 to 700 K, at no pressure. Most compositions were cooled more slowly, but those like this one then tend to crystallise. 1 more of this film's cells was dropped for beginning to crystallise. r²SCAN relaxed the cells to zero pressure, though a cube keeps a shear stress of about 1 GPa, and aged them: it put a vacancy (neutral, and +2) or a proton at each O, or a hydride beside each metal atom, relaxed, undid that and relaxed again, and kept any form that was over 0.04 eV lower with no O–O or metal–metal bond. A wider search can still find lower ones. A sputtered or ALD film isn't made so, and its structure may differ.", "known_errors": "An initial-state shift can have the wrong sign beside a defect: in our first 450 or so defects, r²SCAN's hole added 0.4 to 1.0 eV at a hydroxyl, and took 0.3 to 1.0 eV from a metal with trapped electrons, 0.2 ± 0.1 from a hydride's metal and 0.1 ± 0.2 from an O beside a vacancy. Beside a charged defect that was alone, with no free carriers, the shifts would be roughly 0.2 eV higher for each positive charge and lower for each negative one, which can be 100% of them, and that isn't added. The few drawn atoms leave the zero of the shifts with a hole unsure by about 0.04 eV, or 8% of a shift of 0.5 eV. In five defects' cells, a cutoff of 600 eV or four k-points moved r²SCAN's shifts by at most 0.01 eV, or 2% of their mean size. Between gases, such shifts were within about 5% of those of PySCF with all electrons, though each metal had only two or three gases. No larger cell was tried, and no second code has repeated a film.", "lab_check": "Against hydroxyls' measured O 1s shifts in eight crystalline hydroxides and oxyhydroxides, r²SCAN's were 14% (0.16 eV) off on average, mostly too small, which passes our bar of 25%. LAK's and HSE06's were 12% off. In amorphous InGaZnO₄, ZnGa₂O₄ and ZnAl₂O₄, seven separations of O 1s from a metal's line, less the same in that metal's own oxide, were 92% (0.23 eV) off in r²SCAN, which misses that bar, though the sources themselves scatter by 0.1 to 0.3 eV. The shifts of metal–metal bonds in GaSe and InSe had the right sign and were 33% too small, but are too few for a test. No shift at a vacancy or a hydride was checked.", "series": "XPS shifts: added H atoms in amorphous Ga–Zn oxide (Ga:Zn = 1:5)", "cell": {"name": "cell 7, site 131", "atoms_with_no_defect": "Ga12 Zn60 O78", "side_Å": 12.29, "film's_density_g/cm³": 5.27}, "charge": "−1", "hydrogen_is": "H on metal", "atoms_within_4_Å_of_the_defect_or_described_below,_by_their_numbers_in_this_cell,_xyz_in_Å": "H 150: 0.00 0.00 0.00; Zn 51: -1.60 0.05 -0.13; Ga 2: 0.94 -0.93 1.09; O 125: 0.50 -2.40 -0.10; O 84: 2.47 0.07 0.77; O 97: 0.26 -0.11 2.65; O 111: 0.99 2.48 0.00; O 131: -1.98 1.95 0.18; O 143: -2.50 -0.97 1.35; O 139: -2.31 0.03 -1.94; Ga 6: -0.64 2.90 0.86; Zn 63: -1.64 -0.20 2.79; Zn 16: 0.33 -2.67 -2.00; Ga 8: 2.68 1.95 0.61; Zn 60: 3.48 -0.19 -0.88; O 129: -0.47 2.49 -2.56; O 75: 2.62 0.82 -2.33; O 90: 2.01 -2.28 2.02; Ga 10: -1.87 1.46 -3.03; Zn 56: 1.24 1.97 -3.08; O 77: -0.76 2.85 2.69", "about_this_form": ["This form came from a search for H on metal, which usually isn't the lowest at this charge: in r²SCAN a hydroxyl beside a metal–metal bond is often lower."], "atoms": [{"line": "O 1s of atom 90", "is": "the most changed O within 4 Å", "neighbours_(and_how_many_O_each_metal_has)": "Zn at 1.92 Å (5 O), Zn at 1.94 Å (4 O), Ga at 1.95 Å (4 O), Zn at 2.02 Å (4 O)", "from_the_defect_Å": 3.64, "in_the_perfect_film": "Ga at 1.87 Å (4 O), Zn at 1.97 Å (4 O), Zn at 1.99 Å (5 O), Zn at 2.04 Å (3 O)", "moved_from_there_Å": 0.22, "initial-state_shift_in_r²SCAN_eV": -0.23, "of_which_the_change_from_the_perfect_film_eV": -0.74, "shift_with_the_hole_eV": {"r²SCAN": -0.05, "LAK": -0.06, "HSE06": -0.05}}, {"line": "Zn 2p of atom 51", "is": "the nearest metal to an H on metal", "neighbours": "O at 1.94, 1.95 and 2.01 Å; H at 1.61 Å; nearest metal Zn at 2.93 Å", "from_the_defect_Å": 1.61, "in_the_perfect_film": "O at 1.92, 2.00, 2.02 and 2.02 Å; nearest metal Zn at 2.78 Å", "moved_from_there_Å": 0.39, "initial-state_shift_in_r²SCAN_eV": 0.31, "of_which_the_change_from_the_perfect_film_eV": -0.05, "shift_with_the_hole_eV": {"r²SCAN": 0.04, "LAK": -0.02, "HSE06": 0.04}}], "other_atoms_within_4_Å": {"columns": "the atom (and its neighbours), its distance from the defect in Å, its initial-state shift in r²SCAN, and the change in that from the perfect film, in eV", "rows": ["Ga 2 (4 O and 1 H, was 4 O) 1.72 -0.07 -0.23", "O 125 (GaZn3) 2.46 0.10 -0.69", "O 84 (Ga2Zn2) 2.59 -0.16 -0.14", "O 97 (Ga2Zn) 2.66 0.03 -0.27", "O 111 (Ga3) 2.67 0.17 -0.08", "O 131 (GaZn2, was GaZn3) 2.78 -0.32 -0.54", "O 143 (Zn4) 3.00 0.16 0.21", "O 139 (Ga2Zn) 3.01 0.16 -0.12", "Ga 6 (4 O) 3.09 0.03 -0.18", "Zn 63 (3 O, was 4 O) 3.24 0.70 0.40", "Zn 16 (4 O) 3.35 0.09 -0.15", "Ga 8 (5 O) 3.37 0.22 0.00", "Zn 60 (4 O) 3.59 -0.29 0.01", "O 129 (GaZn2) 3.60 -0.33 -0.14", "O 75 (Zn4) 3.60 -0.39 0.07", "Ga 10 (4 O) 3.85 -0.06 -0.06", "Zn 56 (4 O) 3.86 -0.15 -0.01", "O 77 (Ga2Zn) 4.00 0.09 0.21"]}, "initial-state_shifts_in_r²SCAN_of_the_cell's_78_O": {"mean_change_from_the_perfect_film_of_the_11_within_4_Å_eV": -0.2, "greatest_eV": {"here": 0.67, "at_the_same_sites_in_the_perfect_film": 0.79}, "number_over_+0.8_eV": {"here": 0, "at_the_same_sites_in_the_perfect_film": 0}}, "rough_addition_to_the_shifts_beside_the_defect_if_it_were_alone,_with_no_background_or_free_carriers,_as_a_point_charge_in_the_film's_calculated_static_permittivity_eV": -0.24, "mean_seconds_for_one_hole_on_16_vCPUs,_with_the_last_two_starting_from_r²SCAN's_orbitals": {"the start in PBEsol": 188, "r²SCAN": 225, "LAK": 292, "HSE06": 2184}, "run_times": ["r²SCAN ground state, with core levels and field gradients, in VASP, 2 runs (150 to 151 atoms): 463 to 501 s each on 16 vCPUs (Intel Xeon).", "single points with a core hole in r²SCAN, then LAK, then HSE06, in VASP, 2 runs (151 atoms): 2,154 to 3,627 s each on 16 vCPUs (AMD EPYC).", "LAK ground state, with core levels and field gradients, in VASP (151 atoms): 454 s on 16 vCPUs (AMD EPYC).", "HSE06 ground state, with core levels and field gradients, in VASP (151 atoms): 1,817 s on 16 vCPUs (Intel Xeon)."]}